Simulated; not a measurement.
{"formula": "Y2ZnSnGe", "space_group": "Pmmn", "property": "electric field gradients and quadrupole couplings", "method": {"name": "r²SCAN", "program": "dft", "known_error": "In our tests on 74 crystals, 83 quadrupole couplings of various elements lay typically 10% from the measured ones, and within 25% four times in five, though small ones can be far off."}, "notes": ["The gradients are for atoms at rest. Vzz is the tensor's principal value of largest size. A coupling is the size of eQVzz/h, for the isotope's tabulated quadrupole moment Q (Stone, IAEA, INDC(NDS)-0833, 2021).", "Spin–orbit coupling is left out, which can move the gradients at and beside Sn. In our tests it moved some heavy elements' by next to nothing, and Bi's in Bi₂Se₃ by over half."], "caution": "Some of these results are doubtful; see the notes after them.", "values": {"sites": {"Y": {"Vzz_1e21_V_per_m2": -2.52, "asymmetry": 0.59}, "Zn": {"Vzz_1e21_V_per_m2": 8.41, "asymmetry": 0.01, "Vzz_axis": "along b", "isotope": "67Zn", "quadrupole_coupling_size_MHz": 24.8, "highest_NQR_line_MHz": 7.45}, "Sn": {"Vzz_1e21_V_per_m2": 3.4, "asymmetry": 0.85}, "Ge": {"Vzz_1e21_V_per_m2": 4.6, "asymmetry": 0.32, "isotope": "73Ge", "quadrupole_coupling_size_MHz": 21.8, "highest_NQR_line_MHz": 3.6}}}, "structure": {"origin_choice": 2, "cell": {"a": 4.385, "b": 7.359, "c": 7.559}, "sites": [["Y", "4e", 0.25, 0.5052, 0.2189], ["Zn", "2a", 0.25, 0.25, 0.5944], ["Sn", "2b", 0.25, 0.75, 0.5982], ["Ge", "2a", 0.25, 0.25, 0.9183]], "relaxed_in": "r²SCAN", "starting_structure": "a calculated one from the Alexandria database"}, "ground_state": {"method": "r²SCAN", "program": "dft", "energy_above_hull_meV_per_atom": 64, "magnetic_order": "none"}, "notes_on_the_results": {"notes": ["At Y, Sn and Ge, a coarser mesh of k-points may change the gradient by up to a quarter, or by 0.04 × 10²¹ V/m² where it is small.", "Where the asymmetry is near 1, Vzz's sign and axis say little."]}, "run_times": {"this_property": ["r²SCAN single point with electric field gradients, 2 runs (10 atoms): 14 s (720 k-points) and 26 s (1,664 k-points) on 16 vCPUs (AMD EPYC)."]}}